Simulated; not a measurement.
{"molecule": "PtMe3", "what": "How trimethylplatinum ionises, takes up an electron and breaks into ions, in the gas", "formula": "C3H9Pt", "ligands": {"Me": "methyl"}, "about": "Each species is calculated as one molecule in vacuum, in its lowest form found. Molecules are chosen to fill series, and some have never been made.", "series": ["The ions of MMe3, in the gas", "The ions of PtX3, in the gas", "The ions of PtMeₙ, in the gas", "Ions by the loss of Me from MMe3, in the gas", "Ions by the loss of X from PtX3, in the gas", "Ions by the loss of Me from PtMeₙ, in the gas"], "method": {"program": "PySCF 2.15.1, with density fitting. Our own code converges most of its orbitals, by direct minimisation, moves the atoms, and does some of its sums in a faster order.", "structures": "Relaxed in ωB97X-D3(BJ) and def2-TZVP (def2-SVP on C and H past 12 atoms), with core potentials beyond Kr, and with diffuse s and p functions for an anion. Differences of its forces gave the harmonic vibrations. Hirshfeld's charges and spins rest on spherical, spin-restricted Hartree–Fock atoms in their ground configurations, with fractional fillings.", "search": "A neutral's shapes, conformers and spins were searched with the learned potential OrbMol-v2, and then with DFT. Each ion was relaxed in its likely spins, first in def2-SVP, from the neutral's structure, from forms that the potential proposed and, with up to 8 atoms, from stretched and bent ones. It's the lowest form that any start reached, even if its bonds changed. Other isomers weren't searched for, and may lie lower.", "energies": "Differences of single points on those structures, with all electrons and scalar relativity (X2C), in x2c-TZVPPall with diffuse s, p and d functions (on H, x2c-TZVPall with a diffuse s). Each electronic state is the lowest found in ωB97X-D3(BJ), and the other methods start from it. Open shells are unrestricted, and so is a singlet where that was found to lower it. The main method is ωB97M-V, whose VV10 term is added after convergence, and B2GP-PLYP is a double hybrid. Each species has the spin that is lowest in ωB97M-V, unless all three other functionals put another lower. PBE0, and r²SCAN more so, tend to spread a hole or an extra electron too widely, which makes such ions too stable. An anion counts only if it holds its electron, in ωB97M-V and at its own structure, since the energy of one that doesn't depends on the basis.", "CCSD(T)": "On BHandHLYP's determinant of the same state, in x2c-QZVPPall with diffuse s to f functions (on H, x2c-TZVPPall with diffuse s and p). The empty orbitals are cut to the natural ones with fillings over about 10⁻⁴, and MP2 adds the rest. The valence is correlated, with the outer core of groups 1 to 12 and the filled d shell of groups 13 and 14. It isn't extrapolated to a complete basis.", "shared_terms": "Every method's value includes the same spin–orbit shift, from two-component X2C with Boettger's screening, in a split-valence basis, with 30% exact and 70% non-collinear Slater exchange, whose spin part is scaled where a transition metal's spin would otherwise change. In tests that scaling itself lowered a state by up to 0.14 eV (2% of an ionisation energy), and which states had it isn't recorded. The shift can also miss much of a degenerate level's lowering, which matters most in small radicals of heavy metals. Adiabatic values and thresholds are for 0 K, with the same unscaled zero-point energies. Vertical ones have none. An affinity is positive where the anion lies below the neutral.", "neutrals_whose_search_was_refined_in_PBE0-D3(BJ)_in_dft": ["PtMe3", "PtMe2", "CH3"]}, "checks_against_measurements": ["On 24 measured vertical ionisation energies of transition metals' compounds (d⁰ and d¹⁰ halides and oxides, metallocenes and two carbonyls), ωB97M-V is off by a mean of 0.22 eV (2.3%), which passes the limit of 5% that was set beforehand, as do its trends. It had no case like this one, so this counts as unchecked.", "On 23 measured adiabatic ionisation energies of transition metals' compounds (small oxides, carbonyls, Cp compounds and three monofluorides), ωB97M-V is off by a mean of 0.22 eV (2.9%), which passes the limit of 5% that was set beforehand, as do its trends. It had no case like this one, so this counts as unchecked.", "On 36 measured adiabatic electron affinities of transition metals' compounds (mostly oxides and carbonyls, with only two halides), ωB97M-V is off by a mean of 0.20 eV (9.8%), which passes the limit of 12% that was set beforehand, as do its trends. It had no case like this one, so this counts as unchecked.", "On 14 measured vertical detachment energies (two thirds of them of metal halides' closed-shell anions), ωB97M-V is off by a mean of 0.13 eV (2.7%), but that is too few to judge. It gave no value for 1 more. Its mean signed error is -2.0%, and its largest is 0.22 eV. Its differences between related molecules are 17% off, and 5 of the 5 that are clearly not zero have the right sign. The other methods' mean errors are PBE0-D3(BJ) 11.1% on 14, r²SCAN-D4 15.0% on 14, B2GP-PLYP-D3(BJ) 5.4% on 14, CCSD(T) 1.2% on 14.", "On 16 measured thresholds of dissociative ionisation (of halomethanes, three hydrides and three carbonyls), ωB97M-V is off by a mean of 0.25 eV (2.1%), which passes the limit of 3% that was set beforehand, as do its trends. It had no case like this one, so this counts as unchecked.", "Vertical affinities and the other thresholds have no check of their own."], "check_of_the_search": "120 of these molecules, of up to 25 atoms, were drawn at random and calculated again from other starts, with twice the search. Of 63 main-group ones, 59 kept their ionisation energies and adiabatic affinity within 0.05 eV (about 0.5% of an ionisation energy), and in 1 a value changed by over 0.2 eV or only one search found the ion. Of 57 with a transition metal, 54 kept their ionisation energies and adiabatic affinity within 0.05 eV (about 0.5% of an ionisation energy), and in none a value changed by over 0.2 eV or only one search found the ion.", "check_in_a_second_code": "Psi4 1.11 repeated ωB97M-V's single points for 56 small molecules drawn at random, from its own first guess and with no search for the electronic state. Of 99 adiabatic ionisation energies and affinities, 88 agree within 0.02 eV (about 0.2% of an ionisation energy, or 1% of an affinity), and 9 differ by over 0.1 eV. In 8 of those Psi4's total energies are the higher, as they would be if it stopped in a higher state. The median difference is 0.3 meV. ", "doubts": ["Some of these results are doubtful; see the notes after them."], "ionisation": {"vertical_ionisation_energy": {"eV": {"ωB97M-V": 7.55, "PBE0-D3(BJ)": 7.47, "r²SCAN-D4": 7.37, "B2GP-PLYP-D3(BJ)": 7.34, "CCSD(T)": 7.38}, "agreement": "They agree on its sign, and span 0.21 eV (3% of ωB97M-V's).", "of_which_eV": {"spin–orbit": -0.03}}, "adiabatic_ionisation_energy": {"eV": {"ωB97M-V": 6.58, "PBE0-D3(BJ)": 6.51, "r²SCAN-D4": 6.5, "B2GP-PLYP-D3(BJ)": 6.41, "CCSD(T)": 6.49}, "agreement": "They agree on its sign, and span 0.17 eV (3% of ωB97M-V's).", "of_which_eV": {"zero-point": 0.08, "spin–orbit": 0.01}}, "the_ion's_relaxation_from_the_neutral's_structure_in_ωB97M-V_eV": -1.08, "the_orbital_that_is_emptied_in_ωB97M-V": {"percent_on": {"C 2p": 52, "Pt 5d": 35, "C 2s": 5}, "rms_radius_Å": 1.9, "without_that_electron_it_is_a": "singlet"}}, "attachment": {"vertical_electron_affinity": {"eV": {"ωB97M-V": 1.08, "PBE0-D3(BJ)": 0.95, "r²SCAN-D4": 0.83, "B2GP-PLYP-D3(BJ)": 1.05, "CCSD(T)": 1.15}, "agreement": "They agree on its sign, and span 0.32 eV (30% of ωB97M-V's).", "of_which_eV": {"spin–orbit": -0.01}}, "adiabatic_electron_affinity": {"eV": {"ωB97M-V": 2.0, "PBE0-D3(BJ)": 1.85, "r²SCAN-D4": 1.75, "B2GP-PLYP-D3(BJ)": 1.97, "CCSD(T)": 2.11}, "agreement": "They agree on its sign, and span 0.36 eV (18% of ωB97M-V's).", "of_which_eV": {"zero-point": 0.07, "spin–orbit": -0.03}}, "anion's_vertical_detachment_energy": {"eV": {"ωB97M-V": 2.6, "PBE0-D3(BJ)": 2.51, "r²SCAN-D4": 2.39, "B2GP-PLYP-D3(BJ)": 2.84, "CCSD(T)": 2.82}, "agreement": "They agree on its sign, and span 0.45 eV (17% of ωB97M-V's).", "of_which_eV": {"spin–orbit": -0.27}}, "the_ion's_relaxation_from_the_neutral's_structure_in_ωB97M-V_eV": -0.88, "the_extra_electron's_orbital_in_the_relaxed_anion_in_ωB97M-V": {"percent_on": {"Pt 5d": 55, "C 2p": 27, "Pt 6s": 12}, "rms_radius_Å": 1.6, "without_that_electron_it_is_a": "doublet"}}, "breaking": {"a_threshold_is": "The least energy that an electron has to bring, for two parts at rest in their lowest forms. An ion can appear later than that, since no barrier or rate of breaking is calculated, and attachment happens only at the molecule's resonances, which aren't calculated either. A negative threshold means that the step gives out energy. To break a bond into neutrals or an ion pair, an electron usually has to excite the molecule first, which can take several eV more than the energy given. Only the breaks that are listed were calculated, and another, such as one within a ligand or the loss of H2 or HX, may need less.", "breaks": [{"parts": [{"species": "PtMe2", "name": "dimethylplatinum", "spins": {"PtMe2": "singlet", "PtMe2⁺": "doublet", "PtMe2⁻": "doublet"}, "in_ωB97M-V_eV": {"adiabatic ionisation energy": 8.29, "adiabatic electron affinity": 0.95}}, {"species": "CH3", "name": "methyl radical", "spins": {"CH3": "doublet", "CH3⁺": "singlet", "CH3⁻": "singlet"}, "in_ωB97M-V_eV": {"adiabatic ionisation energy": 9.74, "adiabatic electron affinity": 0.05}}], "thresholds": [{"bond dissociation energy at 0 K": "PtMe3 → PtMe2 + CH3", "eV": {"ωB97M-V": 1.3, "PBE0-D3(BJ)": 1.31, "r²SCAN-D4": 1.29, "B2GP-PLYP-D3(BJ)": 1.2, "CCSD(T)": 1.19}, "agreement": "They agree on its sign, and span 0.12 eV (9% of ωB97M-V's).", "of_which_eV": {"zero-point": -0.15, "spin–orbit": 0.04}}, {"dissociative ionisation": "e⁻ + PtMe3 → PtMe2⁺ + CH3 + 2 e⁻", "eV": {"ωB97M-V": 9.6, "PBE0-D3(BJ)": 9.61, "r²SCAN-D4": 9.64, "B2GP-PLYP-D3(BJ)": 9.63, "CCSD(T)": 9.66}, "agreement": "They agree on its sign, and span 0.06 eV (1% of ωB97M-V's).", "of_which_eV": {"zero-point": -0.14, "spin–orbit": -0.17}, "dissociation_energy_of_PtMe3⁺_into_these_in_ωB97M-V_eV": 3.02}, {"dissociative ionisation": "e⁻ + PtMe3 → PtMe2 + CH3⁺ + 2 e⁻", "eV": {"ωB97M-V": 11.04, "PBE0-D3(BJ)": 11.3, "r²SCAN-D4": 11.44, "B2GP-PLYP-D3(BJ)": 10.97, "CCSD(T)": 11.0}, "agreement": "They agree on its sign, and span 0.47 eV (4% of ωB97M-V's).", "of_which_eV": {"zero-point": -0.11, "spin–orbit": 0.04}, "dissociation_energy_of_PtMe3⁺_into_these_in_ωB97M-V_eV": 4.46}, {"dissociative attachment": "e⁻ + PtMe3 → PtMe2⁻ + CH3", "eV": {"ωB97M-V": 0.35, "PBE0-D3(BJ)": 0.45, "r²SCAN-D4": 0.43, "B2GP-PLYP-D3(BJ)": 0.42, "CCSD(T)": 0.28}, "agreement": "They agree on its sign, and span 0.17 eV (49% of ωB97M-V's).", "of_which_eV": {"zero-point": -0.25, "spin–orbit": -0.01}, "dissociation_energy_of_PtMe3⁻_into_these_in_ωB97M-V_eV": 2.35}, {"dissociative attachment": "e⁻ + PtMe3 → PtMe2 + CH3⁻", "eV": {"ωB97M-V": 1.25, "PBE0-D3(BJ)": 1.38, "r²SCAN-D4": 1.42, "B2GP-PLYP-D3(BJ)": 1.25, "CCSD(T)": 1.14}, "agreement": "They agree on its sign, and span 0.28 eV (22% of ωB97M-V's).", "of_which_eV": {"zero-point": -0.18, "spin–orbit": 0.04}, "dissociation_energy_of_PtMe3⁻_into_these_in_ωB97M-V_eV": 3.25}, {"ion pair": "e⁻ + PtMe3 → PtMe2⁺ + CH3⁻ + e⁻", "eV": {"ωB97M-V": 9.54, "PBE0-D3(BJ)": 9.69, "r²SCAN-D4": 9.77, "B2GP-PLYP-D3(BJ)": 9.67, "CCSD(T)": 9.6}, "agreement": "They agree on its sign, and span 0.23 eV (2% of ωB97M-V's).", "of_which_eV": {"zero-point": -0.17, "spin–orbit": -0.17}}]}], "notes": ["In ωB97M-V the lowest dissociative ionisation here is e⁻ + PtMe3 → PtMe2⁺ + CH3 + 2 e⁻, at 9.60 eV. It's the lowest in the other methods too.", "In ωB97M-V the lowest dissociative attachment here is e⁻ + PtMe3 → PtMe2⁻ + CH3, at 0.35 eV. It's the lowest in the other methods too."]}, "structures": [{"species": "PtMe3", "spin": "doublet", "⟨S²⟩_in_ωB97M-V": 0.75, "in_ωB97X-D3(BJ)": {"parts": [{"part": "Pt", "count": 1, "Hirshfeld_charge_e": 0.34, "Hirshfeld_spin": 0.54}, {"part": "Me", "count": 2, "distances_Å": {"Pt–C": 2.059}, "Hirshfeld_charge_e": -0.15, "Hirshfeld_spin": 0.22}, {"part": "Me", "count": 1, "distances_Å": {"Pt–C": 1.987}, "Hirshfeld_charge_e": -0.05, "Hirshfeld_spin": 0.02}], "angles_degrees": {"C–Pt–C": [96, 144]}, "zero_point_energy_eV": 2.929, "atoms_Å": "Pt 0.000 0.000 0.000; C -1.215 1.273 1.070; H -0.821 1.301 2.103; H -1.231 2.292 0.655; H -2.241 0.865 1.087; C 1.536 1.254 -0.125; H 1.284 2.056 -0.836; H 1.733 1.684 0.870; H 2.422 0.704 -0.479; C 0.284 -0.855 -1.851; H 1.164 -1.518 -1.769; H 0.460 -0.108 -2.640; H -0.601 -1.462 -2.109"}}, {"species": "PtMe3⁺", "spin": "singlet", "spins_relaxed": ["singlet", "triplet"], "starts_relaxed": {"by the learned potential": 24, "by DFT": 3}, "in_ωB97X-D3(BJ)": {"parts": [{"part": "Pt", "count": 1, "Hirshfeld_charge_e": 0.65}, {"part": "Me", "count": 3, "distances_Å": {"Pt–C": 1.988}, "Hirshfeld_charge_e": 0.12}], "angles_degrees": {"C–Pt–C": [99]}, "zero_point_energy_eV": 3.009, "atoms_Å": "Pt 0.000 0.000 0.000; C -1.557 1.180 0.365; H -1.363 1.635 1.351; H -1.676 1.948 -0.410; H -2.435 0.513 0.403; C 1.367 1.407 -0.322; H 1.016 2.156 -1.043; H 1.566 1.862 0.663; H 2.258 0.876 -0.699; C -0.410 -0.453 -1.891; H 0.479 -0.986 -2.270; H -0.619 0.444 -2.488; H -1.286 -1.122 -1.855"}}, {"species": "PtMe3⁻", "spin": "singlet", "spins_relaxed": ["singlet", "triplet"], "starts_relaxed": {"by the learned potential": 20, "by DFT": 3}, "in_ωB97X-D3(BJ)": {"parts": [{"part": "Pt", "count": 1, "Hirshfeld_charge_e": 0.09}, {"part": "Me", "count": 2, "distances_Å": {"Pt–C": 2.11}, "Hirshfeld_charge_e": -0.44}, {"part": "Me", "count": 1, "distances_Å": {"Pt–C": 1.984}, "Hirshfeld_charge_e": -0.21}], "angles_degrees": {"C–Pt–C": [91, 93, 176]}, "zero_point_energy_eV": 2.862, "atoms_Å": "Pt 0.000 0.000 0.000; C -0.835 1.008 1.654; H -0.262 0.838 2.592; H -0.876 2.109 1.507; H -1.880 0.688 1.872; C 1.723 0.969 0.163; H 1.929 1.512 -0.779; H 1.719 1.693 0.999; H 2.540 0.240 0.325; C 0.722 -1.079 -1.671; H 1.619 -1.692 -1.438; H 1.004 -0.423 -2.523; H -0.036 -1.791 -2.074"}}], "notes_on_the_results": {"doubts": ["In CCSD(T), PtMe3 at the anion's structure slid away from the electronic state that it started in."]}, "run_times": ["ωB97X-D3(BJ) relaxations of a neutral species, with its vibrations, and its single points in four functionals and with spin–orbit coupling, and its ions at that structure, its Hartree–Fock orbitals and its dipole in small fields, in PySCF (13 atoms): 1,251 s on 8 vCPUs (Intel Xeon).", "CCSD(T) in a quadruple-zeta basis, in PySCF, 6 runs (13 atoms): 167 to 1,428 s each on 16 vCPUs (AMD EPYC).", "search over the ions' shapes, conformers and spins, with the learned potential OrbMol-v2, 3 runs (4 to 13 atoms): 24 to 47 s each on 4 vCPUs (AMD EPYC, Intel Xeon).", "ωB97X-D3(BJ) relaxations of a cation, with its vibrations, and its single points in four functionals and with spin–orbit coupling, in PySCF (13 atoms): 232 s on 8 vCPUs (AMD EPYC).", "ωB97X-D3(BJ) relaxations of an anion, with its vibrations, and its single points in four functionals and with spin–orbit coupling, in PySCF (13 atoms): 306 s on 8 vCPUs (AMD EPYC).", "ωB97X-D3(BJ) relaxations of a neutral species, with its vibrations, and its single points in four functionals and with spin–orbit coupling, and its ions at that structure, its Hartree–Fock orbitals and its dipole in small fields, in PySCF, 2 runs (4 to 9 atoms): 35 to 595 s each on 4 vCPUs (AMD EPYC).", "CCSD(T) in a quadruple-zeta basis, in PySCF, 5 runs (9 atoms): 178 to 853 s each on 8 vCPUs (AMD EPYC).", "ωB97X-D3(BJ) relaxations of a cation, with its vibrations, and its single points in four functionals and with spin–orbit coupling, in PySCF, 2 runs (4 to 9 atoms): 17 to 575 s each on 4 vCPUs (AMD EPYC, Intel Xeon).", "ωB97X-D3(BJ) relaxations of an anion, with its vibrations, and its single points in four functionals and with spin–orbit coupling, in PySCF, 2 runs (4 to 9 atoms): 29 to 657 s each on 4 vCPUs (AMD EPYC).", "CCSD(T) in a quadruple-zeta basis, in PySCF, 3 runs (4 atoms): 9 to 14 s each on 4 vCPUs (AMD EPYC)."]}